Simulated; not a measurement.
{"formula": "MgSn2O3", "space_group": "Pnma", "property": "point defect", "of": {"defect": "Cl on O's site", "site": ["O", "4c", 0.0409, 0.25, 0.2675]}, "method": {"name": "r²SCAN supercell at one k-point, searched from several starting structures in PBEsol, relaxed in VASP, given its energies by single points in our DFT code, corrected for its size, and set against HSE06's band edges", "program": "VASP 6.6.1 for the supercells' structures, with our DFT code for their energies, our DFT code for the band edges and the permittivity, and pydefect 0.10.1 for the correction", "known_error": "Twenty donors' levels were 0.15 eV from measured ones on average, but the seven deeper than 0.1 eV were 0.4 off and the worst 1.4; formation energies were 0.5 eV off for Schottky and Frenkel pairs, nearly all in halides, and a like calculation of neutral oxygen vacancies was 0.8 eV off. All those tests but the oxygen vacancies' had VASP's energies for the supercells, and not our DFT code's. The cells weren't relaxed again in our DFT code, which would usually change the energies only slightly."}, "notes": ["Only the nearest neighbours are listed, so longer bonds may be left out.", "The remaining notes are on the crystal's structure and ground state.", "The gap in r²SCAN is typically 20 to 30% too narrow, by our tests."], "caution": "Some of these results are doubtful; see the notes after them.", "values": {"host_band_gap_eV": 1.62, "stable_charges": [1, 0], "further_charges_may_be_stable": true, "transition_levels": [{"charges": "+1/0", "above_valence_band_eV": null, "below_conduction_band_eV": null}], "formation_energy_with_fermi_level_at_valence_band_top_eV": {"+1": 0.43, "0": null}, "formation_energy_with_fermi_level_in_mid_gap_eV": 1.24, "growth_for_these_energies": {"favours_the_defect": "most", "chemical_potentials_from_elements_at_0_K_eV": {"Cl": -1.71, "O": -2.8}, "in_equilibrium_with": ["the phases into which the crystal would decompose, in its place", "solid SnO₂ from the Materials Project", "solid SnCl₂ from the Materials Project"]}}, "structure": {"cell": {"a": 6.298, "b": 3.62, "c": 16.485}, "sites": [["Mg", "4c", 0.2205, 0.25, 0.1681], ["Sn", "4c", 0.2677, 0.25, 0.5037], ["Sn", "4c", 0.3571, 0.25, 0.8326], ["O", "4c", 0.0409, 0.25, 0.2675], ["O", "4c", 0.088, 0.25, 0.0513], ["O", "4c", 0.1771, 0.25, 0.6346]], "relaxed_in": "r²SCAN", "starting_structure": "a calculated one from the Open Quantum Materials Database"}, "ground_state": {"method": "r²SCAN", "program": "our DFT code", "energy_above_hull_meV_per_atom": 101, "magnetic_order": "none"}, "notes_on_the_results": {"notes": ["Charges from +1 to −1 were calculated, in a supercell of 96 atoms whose images lie 9.6 Å apart. There, at one mean-value k-point, away from Γ, VASP relaxed 13 defect structures with PBEsol, and then, with r²SCAN, the best at each charge that the defect held. A relaxation stops, often at its first step in the second functional, once it is predicted to gain under 4 meV more in the first or 8 meV in the second, and that gain is counted. One that runs out of steps may have up to 50 meV left. The size correction (after Kumagai and Oba) uses a static permittivity of 12 to 20 by axis. Of three sites it is on the one that is lowest at a charge of +1, by 0.62 and 1.07 eV in PBEsol. Its other charges were started only there, and on another site its levels may differ.", "Aligned by the mean electrostatic potential, HSE06's valence-band top lies 0.23 eV below r²SCAN's, and its conduction-band bottom 0.12 eV above r²SCAN's, whose gap is 1.27 eV with the supercell's settings. These values leave out spin–orbit coupling, which hardly changes the ground state's gap. Unless it is said below, a deep level stays put while those edges move, so its depth changes by that edge's shift.", "The formation energies and levels are from single points in our DFT code with r²SCAN, at the same k-point, on the structures that VASP relaxed: the perfect cell's and the defect's at charges of +1, 0 and −1. The elements' energies are our DFT code's too, as the chemical potentials are. The structures, the spins, the orbitals that decide which states count, the trapped electron's binding and the band masses are VASP's. So are r²SCAN's own gap and band edges above.", "The level (+1/0) isn't settled: at a charge of 0, the search for a trapped electron found only one that has at most a quarter of its orbital on any one atom, and whose depth this method can't give. It isn't known whether the defect can turn negative.", "At a charge of +1, it has 2 Mg at 2.31 to 2.65 Å and 2 Sn at 2.79 Å, where O had 2 Mg at 1.99 to 2.28 Å and 2 Sn at 2.20 Å, and lies 0.4 Å off the site.", "These energies put the crystal 101 meV per atom above its competing phases of other formulas, so it is taken as level with them, which narrows the chemical potentials' range or fixes them.", "At a charge of −1 the extra electrons spread widely from each of the search's usual starting structures that settled in PBEsol, whose conduction band lies too low. So four distorted starting structures were relaxed again at a k-point where that band lies 0.27 eV higher. None gave a settled structure with those electrons localised in the gap. A DX centre isn't ruled out.", "These further numbers aren't settled. A state at a charge of 0 isn't counted, since a carrier might trap itself more deeply. If it is counted, then by r²SCAN's own states, at +1, 0 and −1, (+1/0) lies 0.05 eV inside the conduction band. A carrier in a wide orbital is counted from its band edge there, and moves with it from r²SCAN to HSE06. The energy of an electron in a wide orbital depends on the cell. At its one k-point, the perfect crystal's lowest empty level lies 0.42 eV above the conduction-band bottom. At a charge of 0 the search for a trapped electron found one that is bound by 0.16 eV, but only 13% of it lies on its leading atom. The distortion that traps the electron costs 0.38 eV, so that its light would peak at 1.08 eV.", "These numbers aren't settled, and are only for information. With the Fermi level at the valence-band top, the formation energy came out at 2.03 eV or less at a charge of 0. A bound isn't a run's energy, but that of the next charge with a weakly bound carrier added.", "With the Fermi level at the valence-band top, the formation energy is 3.89 eV at a charge of −1. By these runs that charge is never stable, and in a larger cell the defect may not keep it.", "Cl₂ and O₂ are taken as no richer than at 1000 K and 1 bar, and all else is at 0 K. No growth is in equilibrium with so unstable a crystal. Its own atoms' chemical potentials are on average 0.10 eV higher than those that are used, and one element's may be many times that, which would shift the formation energies, but not the levels. The supercell's shape and volume were held, and the strain around this Cl reaches its images, so the formation energies may be too high or too low."]}, "run_times": {"this_property": ["Our DFT code, r²SCAN single point (24 atoms, 30 k-points): 14 s on 4 vCPUs (AMD EPYC).", "Our DFT code, HSE06 single point with band energies (24 atoms, 64 k-points, bands at 1 k-point): 2.7 min on 32 vCPUs (AMD EPYC).", "Our DFT code, r²SCAN single point with band energies (24 atoms, 64 k-points, bands at 4 k-points): 30 s on 4 vCPUs (AMD EPYC).", "Our DFT code, r²SCAN DFPT Γ-point phonons, permittivity and Born charges with their ground state (24 atoms, 48 k-points, 231-point k-mesh for the density and further k-points of its own for the field's response): 4.8 min on 16 vCPUs (AMD EPYC).", "pydefect, finite-size charge corrections, 15 runs: 2 to 6 s each on 4 vCPUs, summing to 47 s.", "Our DFT code, r²SCAN single point, 4 runs (96 atoms, 1 k-point): from 46 s to 74 s (spin-polarised) on 4 vCPUs (Intel Xeon), summing to 3.7 min.", "Its runs, timed or not, include those on the perfect crystal, and any on an element, but not those behind its hull of competing phases."]}}